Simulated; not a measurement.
{"formula": "Y4Fe2InGe4", "space_group": "C2/m", "property": "Bader charges", "method": {"name": "r²SCAN, with Bader's analysis of the density", "program": "our DFT code", "known_error": "In our tests on over 100 crystals, our DFT code's and VASP's mean charges of an element differed by 0.01 e in the median, and by about 0.3 e at most, in perchlorates, where our DFT code's match a calculation with all the electrons."}, "notes": ["A Bader charge is not an oxidation state: in a salt it's usually smaller, and in an alloy it also counts how the atoms share the space.", "Our own script averages the atoms' charges, and gives any maximum of the density on a bond between two like atoms of a non-metal or metalloid to those atoms.", "Electrons between the atoms, as in an electride, count as an atom's unless the density has a maximum there.", "The remaining notes are on the crystal's structure and ground state.", "r²SCAN puts the magnetic metals Cr, Fe and Co too low in energy beside many of their compounds, so one that has been made can seem unstable, most of all where that element is among its competing phases.", "r²SCAN can give a metal moments that are too large, or that the real one lacks, and can choose the wrong order."], "values": {"mean_charges_e": {"Y": 1.59, "Fe": 0.0, "In": -0.64, "Ge": -1.43}, "mean_basin_volumes_Å3": {"Y": 16.1, "Fe": 15.4, "In": 28.1, "Ge": 25.4}}, "structure": {"cell": {"a": 15.742, "b": 4.14, "c": 7.169, "beta": 105.93}, "sites": [["Y", "4i", 0.3462, 0, 0.0787], ["Y", "4i", 0.4195, 0, 0.6372], ["Fe", "4i", 0.2265, 0, 0.598], ["In", "2a", 0, 0, 0], ["Ge", "4i", 0.0684, 0, 0.6477], ["Ge", "4i", 0.1943, 0, 0.2355]], "relaxed_in": "r²SCAN", "starting_structure": "a calculated one, made by putting other elements into a structure from the Materials Project or the Crystallography Open Database and relaxing it with the learned potential PET-OMat"}, "ground_state": {"method": "r²SCAN", "program": "our DFT code", "energy_above_hull_meV_per_atom": 11, "magnetic_order": "ferromagnetic"}, "run_times": {"this_property": ["Our DFT code, r²SCAN single point with Bader charges (11 atoms, 480 k-points, spin-polarised): 65 s on 16 vCPUs (AMD EPYC)."]}}